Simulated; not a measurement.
{"material": "amorphous Nb₅₉Ti₄₁ oxide", "family": "optical oxide films and glasses", "design": {"base": "Ti", "second": "Nb", "second_percent": 59, "third": null, "third_percent": 0, "fourth": null, "fourth_percent": 0}, "nominal_atomic_percent": {"Nb": 17.91, "O": 69.65, "Ti": 12.44}, "method": "One cell of this glass, which learned potentials quenched from the melt and DFT then relaxed. One cell's values scatter about the glass's. Springs kept the hot anions from pairing. So fast a quench leaves more disorder than a real glass has, and the composition may really crystallise or unmix. VASP then calculated the cells in r²SCAN+rVV10 at one k-point, without spin. A cell counts as relaxed if no force is over 0.15 eV/Å. A learned potential proposes how the ions follow a strain or a field, and directions in which it slides are pinned. That can leave one cell's modulus a fifth too high. The moduli are Voigt's averages, an upper bound. Neighbours are counted within 1.32 times the cation's usual distance to its three nearest anions, and their means are over the cations. The mean bond length averages each kind of bond's median. The formation energy is from the elements' crystals and molecules, whose runs had their own cutoff and k-meshes, with no correction. The electrons' responses are plain r²SCAN's. The spectrum is of independent electrons on a finer mesh, with the empty bands raised by HSE06's shift. Tauc's line is fitted where α is 30,000 to 200,000 per cm, and no gap is given where it ends well below the cells' lowest transitions. The index is at 633 nm, from ε∞ in a finite field, with that spectrum's dispersion.", "check_against_measurements": {"summary": "Against measurements on dense films and bulk glasses of oxides and oxynitrides, this method's mean error, and its root-mean-square error in a change, were: density 1% low and 5% (45 cases); Young's modulus 18% low and 21% (29 cases); index 1% high and 3% (34 cases); dielectric constant κ 3% low and 37% (76 cases); Tauc gap 13% low and 23% (31 cases, and 1 with no value). Over amorphous materials of all sorts, they were 1% high and 2% for 50 bond lengths, and 1% high and 13% for 53 coordination numbers. No formation energy or thermal conductivity was compared.", "properties": {"density": {"bar": "met", "least_change_taken_as_resolved": "12%"}, "Young's modulus": {"bar": "missed, with an error in a change of 21% (23% among films), against a bar of 11% and 64% for predicting no change", "least_change_taken_as_resolved": "26%"}, "refractive index": {"bar": "missed, with an error in a change of 4.1% among films, against a bar of 3.5% and 19% for predicting no change", "least_change_taken_as_resolved": "7%"}, "dielectric constant κ": {"bar": "missed, with an error in a change of 37% (45% among films), against a bar of 15% and 90% for predicting no change", "least_change_taken_as_resolved": "57%"}, "Tauc gap": {"bar": "missed, with an error in a change of 23%, against a bar of 9% and 39% for predicting no change", "least_change_taken_as_resolved": "26%"}, "mean bond length": {"bar": "missed, with an error in a change of 2.7% among films, against a bar of 2% and 22% for predicting no change", "least_change_taken_as_resolved": "4%"}, "mean coordination number": {"bar": "missed, with an error in a change of 13% (15% among films), against a bar of 10% and 69% for predicting no change", "least_change_taken_as_resolved": "17%"}}}, "atoms_in_the_cell": {"Nb": 18, "O": 69, "Ti": 12}, "density_g_per_cm3": 4.122, "youngs_modulus_gpa": 71.187, "mean_coordination": 5.333, "mean_bond_length_angstrom": 1.922, "formation_energy_ev_per_atom": -3.002, "static_dielectric_constant": 21.846, "refractive_index": 2.231, "tauc_gap_ev": 4.266, "bulk_modulus_gpa": 57.942, "shear_modulus_gpa": 27.481, "electronic_dielectric_constant": 4.703, "hse06_gap_between_levels_at_gamma_ev": 4.295, "failures": [], "structure_from_the_learned_potential": {"cubic_cell_side_angstrom": 11.02, "positions_angstrom": {"Nb": [[1.543, 3.1, 2.556], [1.329, 9.272, 10.212], [9.115, 1.692, 11.009], [5.792, 0.436, 10.48], [4.96, 4.947, 6.395], [9.882, 1.175, 7.429], [10.978, 0.938, 4.376], [1.599, 5.069, 5.644], [0.679, 3.303, 9.136], [8.337, 6.335, 8.571], [6.9, 8.344, 1.606], [2.064, 0.156, 7.417], [3.577, 7.632, 0.72], [4.822, 2.463, 3.856], [8.524, 9.274, 5.494], [3.237, 10.148, 3.54], [6.164, 1.528, 7.118], [2.553, 5.864, 9.015]], "O": [[2.588, 10.933, 9.236], [1.482, 7.659, 0.531], [1.2, 7.103, 6.168], [10.658, 4.983, 5.938], [10.439, 8.868, 10.706], [1.84, 4.478, 7.456], [1.325, 10.672, 0.327], [4.152, 5.623, 7.998], [7.205, 1.575, 0.012], [8.304, 4.251, 4.585], [1.912, 8.732, 4.315], [3.416, 3.129, 2.781], [9.831, 10.621, 3.893], [7.925, 1.959, 7.313], [4.204, 3.735, 5.173], [2.351, 2.612, 9.772], [9.869, 2.163, 5.647], [8.506, 5.141, 10.015], [0.686, 1.469, 8.222], [6.651, 10.269, 1.528], [4.354, 0.651, 3.397], [10.825, 2.373, 3.153], [4.538, 8.225, 7.219], [8.777, 3.427, 1.212], [7.417, 10.063, 4.223], [0.403, 9.725, 8.517], [0.878, 6.086, 3.909], [1.67, 0.386, 3.777], [3.401, 1.026, 6.692], [6.564, 7.527, 3.196], [2.983, 6.628, 2.259], [5.409, 1.41, 8.993], [8.885, 7.372, 4.573], [1.737, 1.855, 1.246], [9.909, 7.308, 8.188], [10.088, 3.274, 7.935], [6.127, 3.303, 2.839], [2.198, 9.364, 6.798], [1.252, 4.616, 1.608], [3.53, 9.279, 1.986], [10.485, 8.809, 5.852], [1.603, 3.579, 4.594], [0.066, 8.033, 2.624], [6.847, 7.349, 8.801], [4.205, 0.754, 0.403], [8.035, 1.57, 3.173], [7.822, 5.374, 2.443], [3.247, 8.825, 10.338], [0.973, 5.06, 9.753], [3.482, 6.012, 10.599], [6.101, 10.653, 7.167], [5.931, 1.734, 5.268], [7.382, 8.432, 6.617], [8.162, 7.25, 0.57], [1.719, 7.477, 8.684], [0.42, 0.358, 6.185], [3.329, 6.149, 5.563], [8.968, 10.668, 6.724], [10.334, 6.109, 1.114], [5.473, 7.676, 0.593], [6.068, 9.82, 9.652], [4.266, 9.183, 4.777], [9.314, 0.887, 9.313], [8.16, 5.172, 7.165], [9.442, 0.441, 1.212], [10.694, 2.782, 10.591], [8.746, 9.057, 2.101], [6.251, 5.9, 5.419], [5.711, 3.528, 7.271]], "Ti": [[8.169, 10.849, 2.686], [0.32, 8.224, 7.449], [9.926, 8.035, 1.116], [7.592, 6.198, 4.166], [1.2, 6.425, 2.043], [2.525, 1.078, 10.795], [7.95, 3.365, 2.962], [9.314, 3.948, 6.26], [8.768, 5.326, 0.815], [3.226, 8.104, 5.874], [6.023, 8.938, 7.902], [0.351, 7.828, 4.453]]}}, "structure_relaxed_by_dft": {"cubic_cell_side_angstrom": 11.051, "positions_angstrom": {"Nb": [[1.542, 3.077, 2.573], [1.294, 9.316, 10.236], [9.144, 1.699, 11.051], [5.815, 0.409, 10.549], [4.977, 4.974, 6.414], [9.899, 1.15, 7.466], [10.994, 0.936, 4.395], [1.589, 5.096, 5.658], [0.682, 3.322, 9.149], [8.366, 6.355, 8.59], [6.933, 8.362, 1.567], [2.05, 0.165, 7.426], [3.572, 7.716, 0.749], [4.871, 2.47, 3.88], [8.545, 9.292, 5.503], [3.247, 10.208, 3.574], [6.19, 1.536, 7.166], [2.563, 5.909, 9.041]], "O": [[2.543, 10.948, 9.255], [1.455, 7.698, 0.545], [1.227, 7.145, 6.176], [10.683, 5.009, 5.949], [10.447, 8.889, 10.727], [1.831, 4.503, 7.468], [1.294, 10.707, 0.335], [4.152, 5.632, 8.021], [7.242, 1.565, 0.008], [8.342, 4.262, 4.614], [1.905, 8.794, 4.324], [3.417, 3.021, 2.819], [9.857, 10.635, 3.911], [7.961, 1.968, 7.328], [4.258, 3.761, 5.166], [2.35, 2.6, 9.763], [9.902, 2.157, 5.671], [8.572, 5.161, 10.025], [0.669, 1.483, 8.231], [6.688, 10.315, 1.503], [4.398, 0.633, 3.445], [10.85, 2.388, 3.177], [4.554, 8.249, 7.256], [8.826, 3.422, 1.211], [7.441, 10.07, 4.213], [0.352, 9.759, 8.531], [0.9, 6.13, 3.919], [1.679, 0.43, 3.797], [3.4, 1.037, 6.721], [6.602, 7.522, 3.148], [2.987, 6.67, 2.267], [5.455, 1.373, 9.041], [8.872, 7.407, 4.574], [1.71, 1.888, 1.204], [9.941, 7.315, 8.201], [10.123, 3.294, 7.951], [6.186, 3.328, 2.879], [2.194, 9.391, 6.835], [1.282, 4.622, 1.658], [3.524, 9.337, 2.004], [10.497, 8.801, 5.865], [1.625, 3.601, 4.615], [0.041, 8.043, 2.638], [6.87, 7.366, 8.834], [4.193, 0.742, 0.391], [8.095, 1.571, 3.172], [7.916, 5.369, 2.461], [3.215, 8.883, 10.385], [1.006, 5.076, 9.788], [3.483, 6.116, 10.611], [6.135, 10.681, 7.209], [5.923, 1.721, 5.317], [7.425, 8.456, 6.658], [8.191, 7.244, 0.574], [1.691, 7.523, 8.723], [0.415, 0.341, 6.198], [3.343, 6.158, 5.592], [8.994, 10.691, 6.732], [10.377, 6.114, 1.105], [5.464, 7.742, 0.585], [6.082, 9.841, 9.688], [4.257, 9.217, 4.818], [9.354, 0.897, 9.33], [8.18, 5.178, 7.194], [9.489, 0.433, 1.205], [10.727, 2.788, 10.597], [8.767, 9.086, 2.082], [6.275, 5.931, 5.433], [5.71, 3.525, 7.275]], "Ti": [[8.19, 10.877, 2.683], [0.315, 8.25, 7.476], [9.956, 8.046, 1.116], [7.605, 6.214, 4.163], [1.21, 6.446, 2.039], [2.514, 1.074, 10.807], [8.008, 3.38, 2.992], [9.345, 3.956, 6.293], [8.824, 5.31, 0.803], [3.232, 8.131, 5.918], [6.054, 8.96, 7.936], [0.375, 7.873, 4.463]]}}, "run_times": ["melt and quench on the learned potential PET-MAD-S 1.6 (with VASP's single points, to correct its pressure), 6 runs (99 to 102 atoms): 5,474 to 8,962 s each on 4 vCPUs (AMD EPYC).", "r²SCAN+rVV10 relaxation in VASP, 6 runs (99 to 102 atoms): 415 to 2,727 s each on 16 vCPUs (AMD EPYC, Intel Xeon).", "r²SCAN response to a field in VASP, 4 runs (99 to 102 atoms): 1,986 to 4,565 s each on 16 vCPUs (AMD EPYC, Intel Xeon).", "r²SCAN+rVV10 force constants in VASP, 4 runs (99 to 102 atoms): 733 to 2,877 s each on 16 vCPUs (AMD EPYC, Intel Xeon).", "r²SCAN+rVV10 elastic constants in VASP, 6 runs (99 to 102 atoms): 1,219 to 2,781 s each on 16 vCPUs (AMD EPYC, Intel Xeon).", "HSE06 levels in VASP, 4 runs (99 to 102 atoms): 202 to 383 s each on 16 vCPUs (AMD EPYC, Intel Xeon).", "r²SCAN optical spectrum in VASP, 4 runs (99 to 102 atoms): 612 to 1,325 s each on 16 vCPUs (AMD EPYC, Intel Xeon)."]}